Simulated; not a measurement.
{"material": "amorphous SiO₂/largely crystalline HfO₂ with an oxide layer of 50% Eu and 50% Rb", "family": "dipole layers between amorphous silica and largely crystalline hafnia", "design": {"dopant": "Eu", "codopant": "Rb", "share": 50}, "added_cations_1e14_per_cm2": {"Eu": 3.63, "Rb": 3.63}, "method": "Learned potentials made this structure. NEP89 quenched the two films, and PET-MAD relaxed them, and then, with every mass set to 25 u, melted the middle of the stack at 5000 K, held it at 3200 K for 4.5 ps, cooled it to 1400 K in 9 ps and then to 100 K, and relaxed it. r²SCAN in VASP at 420 eV (PAW, Γ point, dipole correction) then relaxed it for up to 12 steps, towards 0.12 eV/Å. Atoms tagged 0 stayed where the potentials put them, and those tagged 2 moved as one body. A threshold shift is the vacuum step of a blank, which is the same stack with a layer of HfO₂, less this stack's. The learned potential is poor for open 4f shells, so it melted Y in place of Eu, and only the DFT relaxation tells the two apart. There Eu is trivalent, with its 4f electrons held in the core, so their levels are left out of the gap. Our DFT code has no PAW file of Eu, Gd or Yb with 4f in the core, so VASP calculated these cells. The undoped ones are our DFT code's.", "check_against_measurements": "This method missed its check: for six elements, differences between mean shifts were 0.32 V off, where 0.25 was allowed and predicting no change gives 0.44. That supports a large change's direction, and not its size. The other quantities are unchecked. No measured shift was compared for Eu. No measured shift was compared for Rb.", "limits": "There is no silicon channel, gate metal or fixed charge, and the layer was put at the interface by hand. The potentials have no explicit long-range electrostatics. PET-MAD's energies favour large dipoles more than r²SCAN's do, so it probably exaggerates differences between layers. The slab's free faces can set its gap. The melt's height is fixed by an assumed volume for each oxide, which the added thickness mostly repeats.", "note": "This is one small glass. Its step scatters from glass to glass by 0.6 to 1.2 V, depending on the layer, so only the mean of many is a prediction. A state's shares are of its weight inside VASP's PAW spheres, and another division would give other shares.", "zero_of_the_shifts": "The blank only adds HfO₂ to HfO₂, which should shift nothing, yet its vacuum step lies 0.26 ± 0.05 V from that of the stack with no layer, for an unknown cause. So the zero of these shifts is unsure by about that much, and those from the blank were mostly more negative than the measured ones.", "threshold_shift_of_all_cells_V": {"mean": -1.35, "standard_error": 0.097, "cells": 124, "mean_from_the_stack_with_no_layer": -1.085}, "r2SCAN": {"vacuum_step_hafnia_less_silica_eV": 1.203, "slab_gap_eV": 2.732, "highest_filled_state_shares": {"O": 0.88, "Si": 0.0, "Hf": 0.07, "Rb": 0.0, "Eu": 0.05}, "lowest_empty_state_shares": {"O": 0.52, "Si": 0.47, "Hf": 0.0, "Rb": 0.01, "Eu": 0.0}, "threshold_shift_V": -2.762, "largest_force_left_eV_per_angstrom": 0.129, "dopants": {"Eu": {"effective_coordination_number": 5.38, "oxygen_bond_angstrom": 2.309, "share_of_its_oxygens_on_Si": 0.18, "share_of_its_oxygens_on_Hf": 0.76}, "Rb": {"effective_coordination_number": 5.7, "oxygen_bond_angstrom": 2.976, "share_of_its_oxygens_on_Si": 0.65, "share_of_its_oxygens_on_Hf": 0.39}}, "Si_O_Si_bridges": 45, "oxygens_on_one_Si": 6, "O_O_bonds": 0}, "structure_from_the_learned_potentials": {"cell_angstrom": [10.5, 10.5, 30.0], "elements": "O O Si O O O O Si Si O O Si O O O Si O O Si Si Si O O Si O O O Si O O Si Si O O O O O Si Si O O O Si Si O O Si O O Si O O O O O O O O O Si O Si Si O O O O Si Si O O Si O Hf O Hf O Hf Hf O O Hf Hf O O O O Hf O O O O O O O Hf O Hf O Hf O Hf O O Hf O O Hf O O O Hf O Hf O O O O O Hf O O O Hf O O O O Hf Hf O Hf Hf Hf O O O Hf O O O O O Hf O O Rb O Eu O O O Eu Eu Rb O Eu Rb Rb O", "tags": "0111010001010011100100100000110011000100101011101110101000011010111101111122111211212222112221121111121221112222222211111211121212211212222112221111111111111111", "positions_angstrom": [[2.293, 9.936, 7.468], [7.763, 0.465, 10.294], [5.007, 8.095, 14.21], [5.521, 5.229, 10.7], [10.026, 10.475, 7.674], [9.038, 3.377, 16.646], [7.614, 9.796, 6.365], [3.198, 8.731, 6.874], [0.568, 2.601, 8.942], [3.228, 0.908, 12.538], [9.346, 1.275, 5.577], [2.649, 10.004, 13.267], [1.461, 1.271, 8.949], [9.196, 4.045, 5.708], [5.65, 2.082, 12.847], [6.678, 6.151, 10.019], [3.939, 8.952, 13.224], [6.15, 9.936, 8.52], [1.002, 10.329, 8.368], [7.118, 2.747, 13.225], [3.392, 6.002, 7.75], [3.493, 7.612, 8.027], [7.693, 2.304, 14.633], [0.441, 7.893, 6.074], [5.853, 1.203, 6.559], [0.282, 7.858, 7.715], [1.754, 5.787, 7.817], [6.083, 5.442, 7.016], [8.234, 5.849, 10.505], [5.113, 0.469, 10.811], [0.398, 6.431, 8.526], [9.341, 2.633, 6.497], [8.022, 6.827, 12.997], [4.071, 2.971, 10.91], [2.081, 8.043, 5.802], [0.166, 2.857, 7.4], [4.703, 9.292, 6.392], [4.089, 4.505, 10.337], [6.062, 10.117, 6.904], [10.09, 9.16, 5.493], [6.852, 4.37, 13.128], [6.029, 2.026, 9.02], [6.815, 5.884, 13.682], [9.2, 10.286, 6.268], [0.813, 9.435, 9.74], [1.257, 3.809, 9.748], [0.206, 9.458, 11.252], [9.614, 5.577, 7.93], [10.001, 0.386, 11.609], [4.494, 1.645, 11.798], [9.698, 2.276, 9.816], [6.267, 6.156, 8.459], [5.394, 6.67, 13.412], [4.55, 5.86, 6.549], [1.51, 9.282, 12.23], [10.116, 6.56, 5.562], [7.469, 5.895, 6.243], [5.995, 3.833, 7.02], [8.076, 2.392, 7.477], [6.28, 0.569, 9.689], [0.667, 4.742, 12.322], [9.087, 5.544, 6.353], [8.917, 1.418, 10.929], [3.85, 4.76, 8.72], [9.522, 8.297, 11.41], [2.898, 5.36, 11.042], [6.808, 7.672, 10.729], [1.262, 4.995, 10.913], [6.465, 2.39, 7.502], [8.219, 2.348, 12.054], [0.608, 6.334, 10.107], [8.284, 7.242, 11.443], [6.147, 4.407, 20.793], [7.949, 1.037, 20.228], [4.634, 0.524, 22.498], [8.126, 1.786, 24.077], [4.184, 7.234, 18.806], [0.33, 6.855, 17.639], [0.265, 2.824, 17.718], [6.372, 2.937, 24.506], [4.372, 4.129, 18.727], [4.707, 0.029, 20.354], [9.872, 4.371, 22.974], [7.609, 0.064, 18.566], [4.633, 5.774, 22.492], [9.879, 0.495, 24.451], [1.122, 0.529, 22.493], [4.628, 7.033, 24.074], [1.275, 6.968, 19.588], [7.037, 6.712, 20.022], [9.881, 8.186, 24.504], [8.129, 8.502, 22.691], [4.631, 8.5, 22.685], [2.853, 9.547, 20.85], [9.102, 10.279, 15.491], [4.627, 1.786, 24.077], [6.511, 9.703, 20.835], [5.428, 5.814, 19.217], [6.209, 0.69, 16.399], [8.076, 1.217, 16.421], [9.777, 6.373, 15.954], [1.123, 1.786, 24.076], [0.878, 2.652, 19.662], [1.123, 3.253, 22.684], [1.125, 7.037, 24.071], [5.898, 1.682, 20.217], [3.239, 1.559, 20.354], [1.216, 0.787, 20.339], [6.382, 0.495, 24.448], [4.626, 3.248, 22.682], [2.875, 5.744, 24.436], [9.879, 9.623, 22.977], [8.121, 5.779, 22.494], [2.874, 4.367, 22.972], [8.123, 3.252, 22.686], [1.117, 5.777, 22.491], [9.762, 1.118, 17.687], [2.911, 4.399, 20.902], [6.829, 4.873, 18.11], [8.264, 5.168, 16.791], [9.718, 8.516, 17.626], [2.876, 8.184, 24.502], [1.015, 4.82, 18.052], [4.483, 3.131, 20.368], [9.128, 5.911, 18.559], [6.376, 5.744, 24.45], [1.468, 1.99, 16.505], [6.376, 8.185, 24.507], [1.211, 4.972, 20.087], [6.382, 9.619, 22.98], [8.134, 0.528, 22.495], [2.636, 8.48, 19.003], [8.101, 4.864, 20.078], [6.374, 4.37, 22.976], [7.075, 7.954, 17.314], [9.874, 2.938, 24.504], [2.876, 0.494, 24.444], [8.127, 7.034, 24.078], [2.875, 2.935, 24.502], [9.931, 4.684, 20.887], [9.789, 10.459, 20.647], [1.128, 8.503, 22.68], [9.872, 5.745, 24.446], [2.879, 9.619, 22.977], [7.176, 5.911, 15.246], [1.49, 10.221, 18.722], [0.267, 2.439, 13.81], [1.948, 10.23, 14.657], [0.708, 10.256, 16.64], [8.346, 2.888, 19.664], [6.399, 8.83, 14.583], [4.218, 9.857, 18.564], [5.409, 9.238, 16.85], [8.33, 8.22, 15.579], [1.884, 6.568, 14.203], [1.819, 8.1, 17.156], [8.084, 8.476, 19.154], [4.208, 2.623, 16.336], [3.946, 8.265, 10.636], [4.215, 7.881, 15.569]]}, "structure_after_r2SCAN": {"cell_angstrom": [10.5, 10.5, 30.0], "elements": "O O Si O O O O Si Si O O Si O O O Si O O Si Si Si O O Si O O O Si O O Si Si O O O O O Si Si O O O Si Si O O Si O O Si O O O O O O O O O Si O Si Si O O O O Si Si O O Si O Hf O Hf O Hf Hf O O Hf Hf O O O O Hf O O O O O O O Hf O Hf O Hf O Hf O O Hf O O Hf O O O Hf O Hf O O O O O Hf O O O Hf O O O O Hf Hf O Hf Hf Hf O O O Hf O O O O O Hf O O Rb O Eu O O O Eu Eu Rb O Eu Rb Rb O", "tags": "0111010001010011100100100000110011000100101011101110101000011010111101111122111211212222112221121111121221112222222211111211121212211212222112221111111111111111", "positions_angstrom": [[2.293, 9.936, 7.468], [7.747, 0.489, 10.3], [4.88, 8.096, 14.124], [5.496, 5.255, 10.68], [10.026, 10.475, 7.674], [8.916, 3.784, 16.606], [7.614, 9.796, 6.365], [3.198, 8.731, 6.874], [0.568, 2.601, 8.942], [3.174, 0.953, 12.445], [9.346, 1.275, 5.577], [2.582, 10.086, 13.225], [1.461, 1.271, 8.949], [9.196, 4.045, 5.708], [5.622, 2.144, 12.772], [6.662, 6.172, 10.019], [3.822, 9.0, 13.182], [6.15, 9.936, 8.52], [1.002, 10.329, 8.368], [7.055, 2.854, 13.194], [3.392, 6.002, 7.75], [3.493, 7.612, 8.027], [7.569, 2.479, 14.636], [0.441, 7.893, 6.074], [5.853, 1.203, 6.559], [0.282, 7.858, 7.715], [1.754, 5.787, 7.817], [6.083, 5.442, 7.016], [8.218, 5.884, 10.499], [5.084, 0.468, 10.79], [0.398, 6.431, 8.526], [9.341, 2.633, 6.497], [7.966, 6.912, 12.96], [4.046, 2.976, 10.848], [2.081, 8.043, 5.802], [0.166, 2.857, 7.4], [4.703, 9.292, 6.392], [4.073, 4.517, 10.337], [6.062, 10.117, 6.904], [10.09, 9.16, 5.493], [6.809, 4.472, 13.04], [6.029, 2.026, 9.02], [6.745, 5.978, 13.631], [9.2, 10.286, 6.268], [0.794, 9.445, 9.73], [1.244, 3.824, 9.73], [0.167, 9.499, 11.237], [9.614, 5.577, 7.93], [9.967, 0.427, 11.597], [4.464, 1.665, 11.756], [9.685, 2.289, 9.802], [6.267, 6.156, 8.459], [5.326, 6.731, 13.257], [4.55, 5.86, 6.549], [1.447, 9.328, 12.22], [10.116, 6.56, 5.562], [7.469, 5.895, 6.243], [5.995, 3.833, 7.02], [8.076, 2.392, 7.477], [6.267, 0.567, 9.697], [0.618, 4.752, 12.302], [9.087, 5.544, 6.353], [8.885, 1.466, 10.936], [3.85, 4.76, 8.72], [9.488, 8.34, 11.354], [2.873, 5.367, 11.026], [6.784, 7.713, 10.67], [1.243, 5.003, 10.907], [6.465, 2.39, 7.502], [8.184, 2.411, 12.045], [0.606, 6.35, 10.101], [8.251, 7.295, 11.417], [5.972, 4.847, 20.73], [7.76, 1.481, 20.208], [4.459, 1.006, 22.42], [7.951, 2.268, 23.999], [4.14, 7.756, 18.654], [0.202, 7.246, 17.62], [0.138, 3.221, 17.616], [6.197, 3.419, 24.428], [4.202, 4.589, 18.69], [4.525, 0.497, 20.27], [9.698, 4.853, 22.897], [7.545, 0.53, 18.513], [4.459, 6.256, 22.415], [9.704, 0.977, 24.374], [0.948, 1.011, 22.416], [4.453, 7.515, 23.997], [1.185, 7.337, 19.522], [6.861, 7.121, 19.98], [9.707, 8.668, 24.426], [7.955, 8.984, 22.613], [4.456, 8.982, 22.608], [2.703, 9.993, 20.792], [9.037, 10.626, 15.441], [4.452, 2.268, 24.0], [6.341, 10.198, 20.76], [5.297, 6.245, 19.124], [6.177, 0.655, 16.3], [7.938, 1.442, 16.448], [9.65, 6.743, 15.932], [0.949, 2.268, 23.998], [0.711, 3.069, 19.573], [0.948, 3.735, 22.607], [0.951, 7.519, 23.993], [5.707, 2.133, 20.069], [3.067, 2.012, 20.257], [1.048, 1.218, 20.284], [6.208, 0.977, 24.371], [4.451, 3.73, 22.605], [2.701, 6.226, 24.359], [9.704, 10.105, 22.9], [7.947, 6.261, 22.416], [2.7, 4.849, 22.894], [7.949, 3.734, 22.609], [0.943, 6.259, 22.413], [9.673, 1.513, 17.622], [2.728, 4.826, 20.835], [6.714, 5.254, 18.106], [8.147, 5.549, 16.798], [9.598, 8.902, 17.575], [2.702, 8.666, 24.425], [0.85, 5.214, 17.97], [4.319, 3.592, 20.337], [9.011, 6.334, 18.556], [6.202, 6.226, 24.372], [1.371, 2.401, 16.41], [6.202, 8.667, 24.43], [1.03, 5.329, 20.015], [6.207, 10.101, 22.902], [7.959, 1.01, 22.418], [2.487, 8.884, 19.001], [7.937, 5.283, 20.048], [6.2, 4.852, 22.899], [6.95, 8.189, 17.298], [9.699, 3.42, 24.426], [2.702, 0.976, 24.367], [7.953, 7.516, 24.001], [2.7, 3.417, 24.424], [9.764, 5.114, 20.831], [9.621, 10.871, 20.606], [0.954, 8.985, 22.603], [9.698, 6.227, 24.369], [2.705, 10.101, 22.9], [7.031, 6.037, 15.198], [1.327, 10.581, 18.722], [0.142, 2.524, 13.826], [1.909, 10.43, 14.599], [0.619, 10.598, 16.592], [8.172, 3.309, 19.648], [6.212, 8.912, 14.487], [4.025, 10.33, 18.481], [5.104, 9.262, 16.821], [8.195, 8.582, 15.532], [1.764, 6.443, 14.416], [1.721, 8.482, 17.14], [7.993, 8.896, 19.188], [4.142, 2.624, 16.682], [3.908, 8.213, 10.679], [4.076, 7.745, 15.449]]}, "run_times": ["melt and quench of 2 cells with the learned potential PET-MAD, 64 runs (160 atoms): 1,997 to 6,272 s each on 4 vCPUs (AMD EPYC, Intel Xeon).", "r²SCAN relaxation in VASP, 124 runs (160 atoms): 859 to 5,820 s each on 16 vCPUs (AMD EPYC, Intel Xeon).", "HSE06 single point in VASP, 4 runs (160 atoms): 1,174 to 1,704 s each on 16 vCPUs (AMD EPYC).", "r²SCAN relaxation in VASP, with no result as it passed its time limit: 24,004 s on 16 vCPUs (AMD EPYC)."]}